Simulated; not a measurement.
{"formula": "Bi12GeO20", "space_group": "I23", "property": "the elastic constants, and the bulk, shear and Young's moduli", "method": {"name": "small strains, starting from the crystal as relaxed in PBE", "program": "our DFT code", "run_in": "PBE", "as_run": ["Our DFT code strained the relaxed crystal, in PBE."], "in_general": "The cell is strained slightly along each independent direction, its atoms are relaxed, and the elastic constants are read from the stresses, in the ground state's own method and magnetic order. The moduli are Hill's means for a dense polycrystal at 0 K. They say how a perfect crystal gives at first, and nothing of when it yields or breaks. Our DFT code, VASP or ABINIT gives the forces and stresses, and our own scripts fit the constants to them. Outside our DFT code they also relax the atoms, and they correct VASP's stress for its cutoff."}, "notes": ["Our DFT code strained the relaxed crystal, in PBE."], "structure": {"cell": {"a": 10.333}, "sites": [["Bi", "24f", 0.017, 0.1774, 0.6818], ["Ge", "2a", 0, 0, 0], ["O", "8c", 0.1005, 0.1005, 0.1005], ["O", "8c", 0.3044, 0.3044, 0.3044], ["O", "24f", 0.0112, 0.3677, 0.2531]], "relaxed_in": "PBE", "starting_structure": "a measured one from the Crystallography Open Database"}, "values": {"bulk_modulus_in_GPa": 50, "shear_modulus_in_GPa": 27, "Young's_modulus_in_GPa": 69}, "notes_on_the_results": {"notes": ["Elastic constants in GPa (atoms relaxed under strains of about 1%): C₁₁ = 103, C₁₂ = 23.3, C₄₄ = 21.3.", "A polycrystal, by Hill's mean: bulk modulus 49.7 GPa, shear modulus 27.4 GPa, Young's modulus 69.5 GPa, Poisson's ratio 0.27."]}, "run_times": {"this_calculation": ["Our DFT code, PBE relaxation in a fixed cell for the elastic constants, 3 runs (33 atoms, 32 k-points): from 6 s (1 step) to 2.3 min (10 steps) on 16 vCPUs, summing to 4.5 min."]}}